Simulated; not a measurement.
{"formula": "KCu4AsS4", "space_group": "P2_1", "property": "point defect", "of": {"defect": "As on Cu's site", "site": ["Cu", "2a", 0.4242, 0.1156, 0.8739]}, "method": {"name": "HSE06 supercell at one k-point, with the atoms held where r²SCAN left them after a search in PBEsol, and corrected for its size", "program": "VASP 6.6.1, with our DFT code for the band gap and the permittivities, and pydefect 0.10.1 for the correction"}, "notes": ["Only the nearest neighbours are listed, so longer bonds may be left out.", "The remaining notes are on the crystal's structure and ground state.", "r²SCAN puts Cu's and Ag's filled d levels too high, so such a compound's gap is typically 0.6 to 1.1 eV too narrow, and can close."], "caution": "Some of these results are doubtful; see the notes after them.", "values": {"host_band_gap_eV": 2.25, "stable_charges": [2, 1, 0, -1, -2], "transition_levels": [{"charges": "+2/+1", "above_valence_band_eV": 0.19, "below_conduction_band_eV": 2.06}, {"charges": "+1/0", "above_valence_band_eV": 0.89, "below_conduction_band_eV": 1.36}, {"charges": "0/-1", "above_valence_band_eV": 1.4, "below_conduction_band_eV": 0.85}, {"charges": "-1/-2", "above_valence_band_eV": 1.55, "below_conduction_band_eV": 0.7}]}, "structure": {"cell": {"a": 6.498, "b": 6.388, "c": 9.571, "beta": 102.97}, "sites": [["K", "2a", 0.1749, 0, 0.1363], ["Cu", "2a", 0.1347, 0.4907, 0.3889], ["Cu", "2a", 0.2065, 0.143, 0.5462], ["Cu", "2a", 0.4242, 0.1156, 0.8739], ["Cu", "2a", 0.48, 0.8543, 0.514], ["As", "2a", 0.3014, 0.6392, 0.7474], ["S", "2a", 0.0375, 0.4421, 0.6017], ["S", "2a", 0.1138, 0.9059, 0.8082], ["S", "2a", 0.3438, 0.4379, 0.9481], ["S", "2a", 0.4391, 0.622, 0.341]], "relaxed_in": "r²SCAN", "starting_structure": "a measured one from the Crystallography Open Database"}, "ground_state": {"method": "r²SCAN", "program": "our DFT code", "energy_above_hull_meV_per_atom": 21, "magnetic_order": "none"}, "notes_on_the_results": {"notes": ["Charges from +4 to −2 were calculated, in a supercell of 80 atoms whose images lie 12.1 Å apart. There, at one mean-value k-point, away from Γ, VASP relaxed 29 defect structures with PBEsol, and then, with r²SCAN, the best at each charge that the defect held. A relaxation stops, often at its first step in the second functional, once it is predicted to gain under 4 meV more in the first or 8 meV in the second, and that gain is counted. One that runs out of steps may have up to 50 meV left. The size correction (after Kumagai and Oba) uses a static permittivity of 9.0 to 13.6 by axis. Of three sites it is on the one that is lowest at a charge of +4, by 0.24 and 0.29 eV in PBEsol. Its other charges were started only there, and on another site its levels may differ. Of the four sites that Cu has, only three were calculated.", "VASP then ran HSE06 on five of the defect's structures and on the perfect cell, with the atoms held. Those are the states that were stable in r²SCAN or might become so, and the hybrid hasn't tested any other charge. The valence-band top is the perfect cell's highest level, moved by r²SCAN's step from its k-point to the true top, and the gap of 2.2 eV is HSE06's by our DFT code.", "As the Fermi level rises through the gap, the defect's charge goes from +2 to +1, then 0, then −1, then −2. (+2/+1) lies 0.19 eV above the valence-band top and 2.06 eV below the conduction-band bottom. (+1/0) lies 0.89 eV above the valence-band top and 1.36 eV below the conduction-band bottom. (0/−1) lies 1.40 eV above the valence-band top and 0.85 eV below the conduction-band bottom. (−1/−2) lies 1.55 eV above the valence-band top and 0.70 eV below the conduction-band bottom.", "Counting from the valence-band top, the study from r²SCAN's energies, in the same gap, has (+2/0) at 0.68 eV; (0/−1) at 1.39 eV; (−1/−2) at 1.54 eV. Not all of that study's levels are settled.", "At a charge of +2, it has 3 S at 2.30 to 2.51 Å, where Cu had 4 S at 2.28 to 2.42 Å (of which 1 S is now 2.85 Å away). At a charge of +1, with one unpaired electron and 56% of the atoms' spin on one As and one Cu, it has 3 S at 2.16 to 2.54 Å, where Cu had 4 S at 2.28 to 2.42 Å (of which 1 S is now 3.08 Å away), and lies 0.5 Å off the site, and one S atom has moved 1.2 Å off its site. At a charge of 0, it has 2 S at 2.26 to 2.45 Å and 1 As at 2.61 Å, where Cu had 4 S at 2.28 to 2.42 Å (of which 2 S are now 2.80 to 3.43 Å away), and lies 0.7 Å off the site. At a charge of −1, with one unpaired electron and 57% of the atoms' spin on one As, it has 1 S at 2.19 Å and 1 As at 2.54 Å, where Cu had 4 S at 2.28 to 2.42 Å (of which 3 S are now 2.79 to 3.58 Å away), and lies 1.4 Å off the site. At a charge of −2, it has 1 S at 2.16 Å and 1 As at 2.44 Å, where Cu had 4 S at 2.28 to 2.42 Å (of which 3 S are now 2.91 to 3.96 Å away), and lies 1.7 Å off the site, and 2 S atoms have moved 0.6 to 0.7 Å away from the defect's site.", "That near the valence-band top, and at so high a charge, (+2/+1) may not lie in the gap at all, given the error of the correction for the cell's size. Not every starting structure settled in the search for a distortion that traps an electron at a charge of +2, so a lower state at a charge of +1 may have been missed.", "The charge −1 is stable by only 0.08 eV, which is within this method's error, so it may not be stable at all."], "on_the_method": {"known_error": "This sort of defect wasn't checked systematically, but donors' levels deeper than 0.1 eV were 0.3 eV from measured ones on average, and anion vacancies' 0.5 eV."}}, "run_times": {"this_property": ["Our DFT code, r²SCAN single point (20 atoms, 24 k-points): 24 s on 4 vCPUs (AMD EPYC).", "Our DFT code, HSE06 single point with band energies (20 atoms, 48 k-points, bands at 4 k-points): 4.7 min on 32 vCPUs (AMD EPYC).", "Our DFT code, r²SCAN single point with band energies (20 atoms, 48 k-points, bands at 4 k-points): 16 s on 4 vCPUs (AMD EPYC).", "Our DFT code, r²SCAN DFPT Γ-point phonons, permittivity and Born charges with their ground state (20 atoms, 60 k-points, further k-points of its own for the field's response): 3.3 min on 16 vCPUs (AMD EPYC).", "pydefect, finite-size charge corrections, 39 runs: 2 to 4 s each on 4 vCPUs, summing to 1.8 min.", "Its runs, timed or not, include those on the perfect crystal, and the semilocal search for the defect's structures."]}}